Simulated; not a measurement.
{"formula": "BaAgGa2Al", "space_group": "I-4m2", "property": "optical response and colour of a metal", "method": {"name": "r²SCAN", "program": "dft", "known_error": "In our tests on 21 metals, its reflectance near 633 nm missed the measured one by 4 percentage points in the median, but by 19 to 28 in copper, TiN and AuAl₂, and in an earlier test by 38 in VN."}, "notes": ["The spectrum is that of independent particles, without local fields or spin–orbit coupling. The free electrons' damping isn't calculated, but taken as 0.1 eV. The transitions between bands are smeared by 0.1 eV, and their lifetimes, which would smooth peaks and dips, are left out.", "A reflectance is a flat surface's at normal incidence, and the colour is that of its mirror reflection in daylight. They and ε are means over polarisations. The film is free-standing and has that mean ε, and the sunlight is AM1.5G. The sphere is far smaller than the wavelength, and a value for a range is a mean over photon energy.", "r²SCAN puts the filled d bands of Ag too high, so any transitions from them begin too low, in a true metal by some tenths of an eV.", "The lowest plasmon is taken as the first energy at which ε₁ rises through zero with an ε₂ under 2, or under 5 if that zero is sharp. The strongest peak of energy loss can lie far higher. Over 8 eV ε₁ often grazes zero, so the plasmon can be many eV wide, and another zero could have counted. Its energy hasn't been tested against measurement."], "values": {"unscreened_plasma_energy_of_free_electrons_eV": 4.74, "least_unscreened_plasma_energy_over_polarisations_eV": 4.69, "polarisation_of_plasmon_and_onset": "none, as they are those of the mean ε", "lowest_plasmon_eV": 11.66, "interband_onset_eV": null, "reflectance_percent": {"450 nm": 56, "550 nm": 57, "633 nm": 50, "650 nm": 49}, "permittivity_at_633_nm": {"ε1": 7.0, "ε2": 20}, "interband_ε2": {"0.5 eV": 42, "0.75 eV": 33, "1 eV": 18, "1.25 eV": 14, "1.5 eV": 15, "2 eV": 22, "3 eV": 13, "5 eV": 6.0}, "colour_CIELAB": {"L*": 79, "a*": -3, "b*": 0, "C*": 3}, "sunlight_absorbed_by_an_opaque_piece_percent": 43, "daylight_through_a_10_nm_film_percent": 21, "width_of_hyperbolic_range_eV": 0.0, "absorption_of_a_small_sphere_in_water_um2_per_um3": {"400 to 700 nm": 15, "700 to 1350 nm": 7.6}, "mean_interband_ε2_from_800_to_2500_nm": 24}, "structure": {"cell": {"a": 4.509, "c": 11.248}, "sites": [["Ba", "2a", 0, 0, 0], ["Ag", "2c", 0, 0.5, 0.25], ["Ga", "4e", 0, 0, 0.3804], ["Al", "2d", 0, 0.5, 0.75]], "relaxed_in": "r²SCAN", "starting_structure": "a calculated one from the Alexandria database"}, "ground_state": {"method": "r²SCAN", "program": "dft", "energy_above_hull_meV_per_atom": 32, "magnetic_order": "none"}, "notes_on_the_results": {"notes": ["The free electrons' plasma energy is 4.74 eV (4.7 across c and 4.8 along c). The mean ε₁ first rises through zero at 1.37 eV, but with an ε₂ of 15 that is too damped to count as a plasmon. The lowest zero that is sharp, or has little loss, is the plasmon at 11.66 eV.", "Up to 8 eV, the mean ε₂ of the transitions between bands has local peaks of 53 at 0.6 eV and 24 at 2.1 eV. It is already over 1 at 0.3 eV, the lowest energy that is looked at, so no onset is given. A clear window, in which it stays under 1 just above the plasmon, is looked for only where the plasmon lies under 5 eV.", "At 633 nm, depending on the polarisation, it reflects 49% across c and 52% along c, a contrast of 2 points by the unrounded values.", "Between 0.5 and 5 eV, a small sphere of it in water absorbs with its most prominent peak at 1.38 eV, where its cross-section for each volume is 9.6 μm² per μm³ and ε is −3.6 + 12i for the polarisation that absorbs most. By 5 eV that cross-section has risen further, to 88. The sphere's plasmon needs ε₁ near −3.5 and a small ε₂.", "From 1.29 eV to 1.47 eV, ε₁ is negative for one polarisation and positive for another, and that is the widest of several such stretches. But to count as hyperbolic it has to be larger in size than ε₂ in both, and no such range is 0.05 eV wide. Within that stretch it comes nearest at 1.41 eV, where ε is 2.9 + 16i across c and −2.3 + 12i along c."]}, "run_times": {"this_property": ["r²SCAN single point with independent-particle optics (5 atoms, 512 k-points, 68 bands, k·p interpolation between the k-points): 57 s on 4 vCPUs (AMD EPYC)."]}}